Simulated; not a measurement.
{"material": "amorphous SiO₂/largely crystalline HfO₂ with an oxide layer of 75% Li and 25% Y", "family": "dipole layers between amorphous silica and largely crystalline hafnia", "design": {"dopant": "Y", "codopant": "Li", "share": 75}, "added_cations_1e14_per_cm2": {"Li": 5.44, "Y": 1.81}, "method": "Learned potentials made this structure. NEP89 quenched the two films, and PET-MAD relaxed them, and then, with every mass set to 25 u, melted the middle of the stack at 5000 K, held it at 3200 K for 4.5 ps, cooled it to 1400 K in 9 ps and then to 100 K, and relaxed it. r²SCAN at 500 eV (PAW, Γ point, dipole correction) then relaxed it for up to 12 steps, towards 0.12 eV/Å. Atoms tagged 0 stayed where the potentials put them, and those tagged 2 moved as one body. The undoped stacks' and crystalline oxides' values were calculated beforehand in the DFT code, with the same PAW files. A threshold shift is the vacuum step of a blank, which is the same stack with a layer of HfO₂, less this stack's.", "check_against_measurements": "This method missed its check: for six elements, differences between mean shifts were 0.32 V off, where 0.25 was allowed and predicting no change gives 0.44. That supports a large change's direction, and not its size. The other quantities are unchecked. No measured shift was compared for Li. Measured with Y alone, in other stacks: −0.14 V for 0.1 nm of its oxide, and −0.22 V for 0.7 nm (Zheng et al., IEEE Transactions on Electron Devices, 2022).", "limits": "There is no silicon channel, gate metal or fixed charge, and the layer was put at the interface by hand. The potentials have no explicit long-range electrostatics. PET-MAD's energies favour large dipoles more than r²SCAN's do, so it probably exaggerates differences between layers. The slab's free faces can set its gap. The melt's height is fixed by an assumed volume for each oxide, which the added thickness mostly repeats.", "note": "This is one small glass. Its step scatters from glass to glass by 0.6 to 1.2 V, depending on the layer, so only the mean of many is a prediction. A state's shares are as the DFT code divides it among the atoms, and another division would give other shares.", "zero_of_the_shifts": "The blank only adds HfO₂ to HfO₂, which should shift nothing, yet its vacuum step lies 0.26 ± 0.05 V from that of the stack with no layer, for an unknown cause. So the zero of these shifts is unsure by about that much, and those from the blank were mostly more negative than the measured ones.", "threshold_shift_of_all_cells_V": {"mean": -0.751, "standard_error": 0.082, "cells": 127, "mean_from_the_stack_with_no_layer": -0.49}, "r2SCAN": {"vacuum_step_hafnia_less_silica_eV": -0.351, "slab_gap_eV": 4.299, "highest_filled_state_shares": {"Si": 0.0, "O": 0.95, "Hf": 0.05, "Y": 0.0, "Li": 0.0}, "lowest_empty_state_shares": {"Si": 0.0, "O": 0.37, "Hf": 0.62, "Y": 0.0, "Li": 0.01}, "threshold_shift_V": -1.042, "largest_force_left_eV_per_angstrom": 0.12, "dopants": {"Li": {"effective_coordination_number": 2.9, "oxygen_bond_angstrom": 1.947, "share_of_its_oxygens_on_Si": 0.44, "share_of_its_oxygens_on_Hf": 0.72}, "Y": {"effective_coordination_number": 6.27, "oxygen_bond_angstrom": 2.324, "share_of_its_oxygens_on_Si": 0.15, "share_of_its_oxygens_on_Hf": 0.92}}, "Si_O_Si_bridges": 43, "oxygens_on_one_Si": 10, "O_O_bonds": 0}, "structure_from_the_learned_potentials": {"cell_angstrom": [10.5, 10.5, 28.0], "elements": "Si O O O O O O O O O Si Si O Si O O O O O Si O O Si Si Si O O Si O O O O O Si Si Si Si O O O Si O Si O O Si O Si O O O O O O O Si Si O O Si O Si Si O O Si O O O O O Si Hf Hf O Hf Hf O O O Hf O Hf O O O O O O O O O O O Hf Hf O O O O O O O O O O O Hf O O O Hf O Hf Hf O Hf O O Hf O Hf Hf O O Hf O O Hf O O Hf Hf O Hf O O O Hf O Hf O O Hf Y O Li Li O O O O Li O Li Y Li Li", "tags": "01001000000011111010000110011010001111010101011010101011001001100001111011121212221222222221112211222112122112121211121212221112211121211112122111111111111111", "positions_angstrom": [[1.001, 0.464, 6.319], [0.242, 7.464, 12.096], [0.733, 9.462, 5.692], [10.414, 1.648, 5.977], [2.55, 8.747, 11.866], [9.079, 9.995, 8.656], [3.467, 5.588, 7.531], [7.79, 6.24, 5.331], [2.524, 7.428, 5.706], [0.857, 7.606, 7.644], [3.625, 1.691, 6.782], [9.263, 5.832, 5.914], [7.374, 9.592, 18.859], [3.661, 7.648, 12.334], [5.992, 1.983, 12.612], [6.518, 4.216, 11.597], [7.327, 6.71, 11.595], [1.061, 4.887, 7.88], [0.275, 10.056, 12.494], [0.24, 6.236, 8.274], [2.949, 3.075, 7.269], [9.174, 3.035, 8.01], [0.988, 7.881, 6.041], [7.75, 5.216, 11.202], [2.902, 4.816, 11.275], [4.939, 6.402, 5.383], [7.831, 2.153, 5.953], [10.442, 1.15, 12.152], [0.088, 6.329, 9.851], [4.55, 7.909, 7.463], [5.116, 2.061, 10.147], [6.599, 3.22, 8.01], [0.977, 0.293, 7.925], [2.572, 4.368, 8.143], [6.295, 2.603, 11.155], [0.036, 10.472, 9.265], [0.096, 6.003, 11.421], [7.321, 9.058, 10.54], [10.41, 6.859, 5.321], [5.203, 8.163, 12.158], [3.802, 6.824, 6.498], [7.68, 2.395, 10.272], [9.294, 2.764, 6.387], [8.035, 4.873, 9.635], [5.089, 1.95, 6.115], [6.318, 7.858, 11.031], [2.836, 4.275, 9.736], [7.906, 3.385, 8.988], [0.799, 9.223, 10.034], [3.947, 0.714, 8.016], [3.334, 7.323, 13.858], [9.305, 6.053, 7.538], [10.428, 1.105, 10.441], [6.349, 5.993, 7.493], [1.138, 2.096, 12.726], [5.141, 7.567, 17.064], [7.565, 9.588, 8.987], [6.233, 4.165, 5.556], [8.669, 3.954, 16.759], [6.339, 5.727, 5.886], [6.504, 0.295, 8.761], [4.992, 0.615, 9.328], [0.959, 8.872, 11.644], [2.498, 0.951, 5.871], [7.126, 8.416, 7.968], [6.422, 2.822, 6.424], [9.533, 4.225, 5.661], [9.277, 5.132, 11.891], [5.6, 7.172, 9.751], [3.746, 3.76, 12.14], [4.38, 9.938, 10.156], [5.906, 7.376, 8.198], [1.714, 2.713, 15.136], [0.159, 0.24, 17.082], [6.454, 6.962, 17.823], [8.818, 6.956, 22.25], [5.176, 3.012, 18.564], [1.814, 8.21, 20.666], [0.062, 3.955, 14.756], [1.818, 0.236, 20.861], [3.567, 9.622, 21.15], [5.317, 8.21, 20.668], [4.829, 3.358, 13.853], [0.07, 5.806, 22.674], [3.567, 2.999, 22.621], [8.817, 5.484, 20.864], [0.067, 8.246, 22.623], [5.316, 2.96, 20.664], [7.063, 2.998, 22.62], [7.066, 8.249, 22.625], [3.568, 0.559, 22.674], [3.382, 9.438, 19.024], [0.075, 1.389, 15.449], [6.658, 4.091, 14.631], [3.567, 4.371, 21.15], [0.067, 9.621, 21.152], [1.65, 4.027, 16.797], [0.305, 6.833, 18.08], [0.068, 2.998, 22.619], [7.066, 0.559, 22.679], [1.818, 2.961, 20.665], [5.243, 9.198, 16.82], [0.201, 1.663, 18.55], [3.568, 5.808, 22.677], [9.06, 1.648, 12.819], [8.816, 8.21, 20.668], [5.319, 0.235, 20.86], [10.454, 5.285, 16.653], [5.439, 4.159, 17.006], [5.316, 5.485, 20.861], [9.099, 9.375, 16.682], [7.067, 9.621, 21.154], [8.444, 1.305, 17.614], [1.819, 6.956, 22.248], [3.687, 0.191, 17.547], [0.035, 4.228, 18.878], [7.069, 10.474, 16.917], [8.816, 0.234, 20.865], [3.522, 4.155, 19.033], [5.318, 1.706, 22.248], [0.069, 9.429, 18.979], [8.817, 1.707, 22.25], [5.317, 6.956, 22.25], [7.066, 5.81, 22.674], [7.343, 0.756, 15.12], [6.842, 5.29, 16.278], [1.086, 6.548, 15.553], [0.068, 0.559, 22.675], [1.818, 1.708, 22.248], [3.527, 1.65, 18.898], [5.284, 6.639, 15.682], [1.728, 8.196, 18.512], [7.066, 4.372, 21.149], [3.323, 4.457, 14.74], [0.068, 4.372, 21.149], [2.248, 1.552, 16.798], [7.095, 3.798, 19.048], [3.531, 1.961, 14.305], [8.922, 3.012, 18.554], [1.82, 5.486, 20.858], [1.902, 2.91, 18.515], [3.563, 8.25, 22.62], [8.816, 2.96, 20.666], [3.047, 6.265, 15.46], [8.628, 7.822, 18.346], [3.474, 6.325, 11.382], [8.867, 0.134, 19.074], [3.044, 9.348, 9.074], [1.315, 4.979, 11.789], [3.517, 7.21, 17.361], [5.533, 1.232, 17.462], [8.709, 6.445, 16.353], [9.824, 7.874, 15.587], [1.801, 9.521, 16.961], [2.968, 1.797, 12.394], [8.685, 2.5, 14.923], [0.167, 3.783, 12.874], [7.242, 0.689, 13.256]]}, "structure_after_r2SCAN": {"cell_angstrom": [10.5, 10.5, 28.0], "elements": "Si O O O O O O O O O Si Si O Si O O O O O Si O O Si Si Si O O Si O O O O O Si Si Si Si O O O Si O Si O O Si O Si O O O O O O O Si Si O O Si O Si Si O O Si O O O O O Si Hf Hf O Hf Hf O O O Hf O Hf O O O O O O O O O O O Hf Hf O O O O O O O O O O O Hf O O O Hf O Hf Hf O Hf O O Hf O Hf Hf O O Hf O O Hf O O Hf Hf O Hf O O O Hf O Hf O O Hf Y O Li Li O O O O Li O Li Y Li Li", "tags": "01001000000011111010000110011010001111010101011010101011001001100001111011121212221222222221112211222112122112121211121212221112211121211112122111111111111111", "positions_angstrom": [[1.001, 0.464, 6.319], [0.3, 7.296, 12.112], [0.733, 9.462, 5.692], [10.414, 1.648, 5.977], [2.631, 8.374, 11.505], [9.079, 9.995, 8.656], [3.467, 5.588, 7.531], [7.79, 6.24, 5.331], [2.524, 7.428, 5.706], [0.857, 7.606, 7.644], [3.625, 1.691, 6.782], [9.263, 5.832, 5.914], [7.338, 8.92, 18.384], [3.74, 7.413, 12.261], [6.047, 1.839, 12.53], [6.543, 4.202, 11.584], [7.429, 6.679, 11.576], [1.061, 4.887, 7.88], [0.503, 9.855, 12.414], [0.24, 6.236, 8.274], [2.949, 3.075, 7.269], [9.174, 3.035, 8.01], [0.988, 7.881, 6.041], [7.794, 5.157, 11.197], [3.009, 4.554, 11.294], [4.939, 6.402, 5.383], [7.831, 2.153, 5.953], [10.545, 0.902, 12.04], [0.129, 6.271, 9.858], [4.55, 7.909, 7.463], [5.158, 2.156, 10.051], [6.599, 3.22, 8.01], [0.977, 0.293, 7.925], [2.572, 4.368, 8.143], [6.294, 2.606, 11.145], [0.076, 10.358, 9.213], [0.172, 5.841, 11.405], [7.329, 9.048, 10.549], [10.41, 6.859, 5.321], [5.242, 8.057, 12.148], [3.802, 6.824, 6.498], [7.704, 2.399, 10.267], [9.294, 2.764, 6.387], [8.047, 4.877, 9.615], [5.089, 1.95, 6.115], [6.386, 7.795, 11.037], [2.861, 4.188, 9.711], [7.906, 3.385, 8.988], [0.778, 9.052, 9.948], [3.947, 0.714, 8.016], [3.262, 7.228, 13.758], [9.305, 6.053, 7.538], [10.576, 0.978, 10.373], [6.349, 5.993, 7.493], [1.222, 1.865, 12.619], [5.101, 6.842, 16.718], [7.565, 9.588, 8.987], [6.233, 4.165, 5.556], [8.662, 3.321, 16.436], [6.339, 5.727, 5.886], [6.504, 0.295, 8.761], [4.987, 0.684, 9.322], [1.027, 8.64, 11.527], [2.498, 0.951, 5.871], [7.126, 8.416, 7.968], [6.422, 2.822, 6.424], [9.533, 4.225, 5.661], [9.331, 5.004, 11.856], [5.615, 7.177, 9.754], [3.806, 3.428, 12.083], [4.377, 10.137, 10.318], [5.906, 7.376, 8.198], [1.627, 2.124, 14.778], [0.14, -0.448, 16.584], [6.364, 6.216, 17.536], [8.748, 6.244, 21.783], [5.067, 2.278, 18.053], [1.744, 7.499, 20.199], [-0.04, 3.441, 14.501], [1.747, -0.476, 20.394], [3.497, 8.911, 20.682], [5.246, 7.499, 20.201], [4.832, 2.993, 14.047], [-0.0, 5.095, 22.207], [3.496, 2.288, 22.154], [8.747, 4.772, 20.397], [-0.003, 7.534, 22.156], [5.245, 2.248, 20.197], [6.993, 2.287, 22.153], [6.996, 7.537, 22.158], [3.498, -0.152, 22.207], [3.312, 8.759, 18.571], [-0.008, 0.814, 15.047], [6.877, 3.645, 14.405], [3.497, 3.66, 20.682], [-0.003, 8.909, 20.685], [1.572, 3.353, 16.461], [0.266, 6.13, 17.739], [-0.003, 2.286, 22.152], [6.996, -0.153, 22.212], [1.747, 2.249, 20.198], [5.203, 8.455, 16.403], [0.077, 0.943, 18.097], [3.498, 5.097, 22.21], [9.09, 1.278, 12.564], [8.746, 7.499, 20.201], [5.249, -0.477, 20.393], [10.4, 4.611, 16.296], [5.223, 3.184, 16.242], [5.246, 4.774, 20.394], [9.07, 8.718, 16.192], [6.996, 8.91, 20.687], [8.294, 0.678, 17.127], [1.748, 6.244, 21.781], [3.62, -0.524, 17.08], [-0.02, 3.492, 18.488], [7.008, 9.777, 16.432], [8.746, -0.477, 20.398], [3.473, 3.437, 18.545], [5.247, 0.994, 21.781], [0.004, 8.742, 18.509], [8.747, 0.995, 21.782], [5.246, 6.244, 21.783], [6.995, 5.098, 22.207], [7.251, 0.1, 14.658], [6.878, 4.556, 16.172], [0.953, 5.986, 15.191], [-0.003, -0.153, 22.208], [1.748, 0.996, 21.781], [3.474, 0.935, 18.443], [5.228, 5.874, 15.378], [1.666, 7.51, 18.086], [6.995, 3.66, 20.682], [3.143, 4.066, 14.454], [-0.002, 3.66, 20.682], [2.12, 0.822, 16.4], [6.962, 3.222, 18.445], [3.563, 1.506, 14.162], [8.868, 2.291, 18.136], [1.75, 4.774, 20.391], [1.82, 2.172, 18.093], [3.493, 7.538, 22.153], [8.746, 2.249, 20.199], [2.908, 5.86, 15.124], [8.639, 7.19, 17.92], [3.709, 6.01, 11.45], [8.837, -0.521, 18.595], [3.091, 9.118, 9.651], [1.398, 4.829, 11.761], [3.458, 6.536, 17.04], [5.455, 0.485, 17.02], [8.622, 5.794, 16.052], [9.712, 7.173, 15.105], [1.756, 8.793, 16.482], [3.215, 1.531, 12.16], [8.538, 1.921, 14.596], [0.158, 3.547, 12.702], [7.091, 0.233, 12.802]]}, "run_times": ["melt and quench of 2 cells with the learned potential PET-MAD, 64 runs (158 atoms): 1,985 to 5,179 s each on 4 vCPUs (AMD EPYC, Intel Xeon).", "r²SCAN relaxation, 127 runs (158 atoms): 90 to 595 s each on 16 vCPUs (AMD EPYC, Intel Xeon).", "HSE06 single point, 4 runs (158 atoms): 403 to 1,016 s each on 16 vCPUs (AMD EPYC, Intel Xeon)."]}